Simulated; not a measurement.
{"formula": "GdVO4", "space_group": "I4_1/amd", "property": "relaxed structure and ground state", "method": {"name": "BLYP", "program": "dft", "in_general": "The crystal is relaxed with density functional theory in a plane-wave PAW code, using BLYP, a GGA functional, with spin. DFT starts from a learned potential's guess (PET-MAD or PET-OMat) where that lies near the starting structure, and from the starting structure too where the guess goes far. A few collinear magnetic orders are tried wherever a moment survives, and the relaxation keeps the starting symmetry unless such an order lowers it. All this is at 0 K, for perfectly ordered crystals, without zero-point energy, spin–orbit coupling, a Hubbard U or long-range dispersion forces."}, "structure": {"origin_choice": 2, "cell": {"a": 7.342, "c": 6.441}, "sites": [["Gd", "4a", 0, 0.75, 0.125], ["V", "4b", 0, 0.25, 0.375], ["O", "16h", 0, 0.0682, 0.2038]], "relaxed_in": "BLYP", "starting_structure": "a measured one from the Crystallography Open Database", "before_relaxation": {"space_group": "I4_1/amd", "origin_choice": 2, "cell": {"a": 7.19, "c": 6.33}, "sites": [["Gd", "4a", 0, 0.75, 0.125], ["V", "4b", 0, 0.25, 0.375], ["O", "16h", 0, 0.06, 0.225]]}}, "values": {"volume_Å3_per_atom": 14.47, "density_g_per_cm3": 5.21, "formation_energy_eV_per_atom": -3.177, "band_gap_eV": 2.89, "least_direct_gap_eV": 2.89, "magnetic_order": "antiferromagnetic", "net_spin_moment_μB_per_formula_unit": 0.0, "largest_atomic_spin_moment_μB": 6.83}, "measured": ["Measured at an unlisted temperature: a = 7.190 Å and c = 6.330 Å (Milligan and Vernon, Journal of Physical Chemistry 56, 145, 1952; COD 1527824). The relaxed volume is 6.1% larger. In the measured cell, the relaxed fractional coordinates put every atom within 0.15 Å of its measured place."], "notes_on_the_results": {"notes": ["Relaxed GdVO₄: space group I4_1/amd, 12 atoms in the primitive cell, 14.47 Å³ per atom, 5.21 g/cm³", "Neighbours: Gd has 8 O (4 at 2.39 and 4 at 2.50 Å) [distorted GdO₈ triangular dodecahedron]. V has 4 O at 1.73 Å [VO₄ tetrahedron, angles 101 to 114°]. O has 1 V at 1.73 Å and 2 Gd at 2.39 and 2.50 Å. The shortest Gd–V distance is 3.22 Å.", "DFT ends in this structure both from the starting structure and from a learned potential's guess.", "Formation energy: −3.177 eV per atom, from hcp Gd (space group P6_3/mmc, antiferromagnetic in BLYP, unlike the real metal), bcc V (space group Im-3m) and O₂ molecules.", "Magnetism: antiferromagnetic, with no net moment. Spins are opposed in all of the Gd–Gd pairs at 4.01 Å. The spins form alternating (110) layers, 2.6 Å apart. The moments within atomic spheres, whose radii are about 0.4 of each atom's shortest bond and so grow with it, are Gd ±6.83 μB.", "This is the lowest state found from six collinear starts. On the structure relaxed from parallel spins, rougher runs with fewer k-points give the states these energies in meV per Gd, by the share of Gd–Gd pairs that are opposed: this order (all at 4.01 Å, all at 6.07 Å and none at 6.11 Å), −1.8; 3/4 at 4.01 Å, 1/4 at 6.07 Å and half at 6.11 Å, −1.3; half at 4.01 Å, half at 6.07 Å and half at 6.11 Å, −1.0; half at 4.01 Å, half at 6.07 Å and all at 6.11 Å, −0.9; parallel, 0. With the full k-points, and relaxed only where that promised a gain, this state lies 1.8 meV per Gd below parallel spins. Relaxing this order promised next to no gain, so its structure is the one to which the parallel start relaxed. The list leaves out further states, from −0.6 up.", "Band gap (BLYP): 2.89 eV, direct, at Γ."]}, "run_times": {"this_calculation": ["BLYP single point, 10 runs (spin-polarised): from 4 s (12 atoms, 32 k-points, light settings) to 15 s (12 atoms, 6×6×6 k-mesh) on 4 vCPUs (AMD EPYC), summing to 88 s.", "BLYP relaxation, 2 runs (12 atoms, spin-polarised): 8 s (32 k-points, 5 steps) and 9 s (4×4×4 k-mesh, 6 steps) on 4 vCPUs (AMD EPYC).", "BLYP single point with band energies, 3 runs (12 atoms, 6×6×6 k-mesh, spin-polarised): from 14 s (bands at 10 k-points) to 26 s (bands at 60 k-points) on 4 vCPUs (AMD EPYC), summing to 55 s.", "Together these used 11 vCPU-minutes."]}}